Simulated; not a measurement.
{"formula": "C14H11N3O4", "space_group": "P2_1", "property": "relaxed structure and formation energy", "method": {"name": "r²SCAN+rVV10", "program": "dft", "known_error": "On molecular and organic crystals with hydrogen in our tests, none with a Hubbard U, it put 14 formation energies 0.1 eV per atom below their measured enthalpies, and made volumes 5% too small, on average. Its competing phases and elements may have used any of our builds. Put on one zero, their energies agreed within 0.13 meV per atom in nine of ten, but about one magnetic run in fifty ended in another state."}, "notes": ["DFT took every step of the relaxation. No distortion of lower symmetry was looked for, except any that an order of spins or orbitals brings, so the crystal may be unstable against one.", "The hull is built from a list of measured and predicted phases of these elements, in the same method. Most of those were relaxed by a learned potential and then loosely by DFT, which in a few left the potential's cell as it was.", "The formation energy leaves out zero-point energy, which matters with so much hydrogen, and in our tests those of compounds rich in N–H bonds lay 0.06 to 0.19 eV per atom below their measured enthalpies.", "The cohesive energy is relative to free atoms, and not to free molecules.", "An organic compound can lie far above the hull and still keep, since its bonds change only over high barriers.", "The groups are judged by their atoms' distances, and leave out bonds to metals.", "A label such as C1 counts that element's sites, in the structure's order.", "The formation energy is relative to graphite, H₂ molecules, O₂ molecules and N₂ molecules.", "Our list of phases has no other structure of this formula, so none was compared.", "In a crystal of molecules, the gap in r²SCAN+rVV10 was typically 35 to 45% narrower than by G₀W₀ in our tests."], "structure": {"cell": {"a": 4.883, "b": 10.629, "c": 11.653, "beta": 88.92}, "sites": [["C", "2a", 0.0267, 0, 0.4186], ["C", "2a", 0.0258, 0.7704, 0.302], ["C", "2a", 0.0574, 0.1893, 0.1436], ["C", "2a", 0.093, 0.3404, 0.2912], ["C", "2a", 0.094, 0.5872, 1.0061], ["C", "2a", 0.1562, 0.3646, 0.7287], ["C", "2a", 0.1559, 0.4786, 0.6693], ["C", "2a", 0.1898, 0.2304, 0.2411], ["C", "2a", 0.128, 0.9072, 0.7544], ["C", "2a", 0.163, 0.7562, 0.9026], ["C", "2a", 0.2041, 0.7933, 0.3909], ["C", "2a", 0.2104, 0.9072, 0.4495], ["C", "2a", 0.2595, 0.8667, 0.8523], ["C", "2a", 0.3503, 0.3441, 0.8262], ["H", "2a", 0.0335, 0.0902, 0.4615], ["H", "2a", 0.0282, 0.6816, 0.257], ["H", "2a", 0.1124, 0.5169, 0.0721], ["H", "2a", 0.1913, 0.3757, 0.3672], ["H", "2a", 0.2386, 0.0148, 0.089], ["H", "2a", 0.1999, 0.9922, 0.7122], ["H", "2a", 0.2989, 0.5509, 0.6943], ["H", "2a", 0.3585, 0.1787, 0.2769], ["H", "2a", 0.3566, 0.9227, 0.5166], ["H", "2a", 0.4191, 0.7127, 0.0527], ["H", "2a", 0.4299, 0.9179, 0.8876], ["O", "2a", 0.3539, 0.2345, 0.8685], ["O", "2a", 0.4005, 0.5971, 0.3678], ["O", "2a", 0.4638, 0.213, 0.4915], ["O", "2a", 0.4901, 0.4361, 0.8583], ["N", "2a", 0.0928, 0.0838, 0.0757], ["N", "2a", 0.2502, 0.6886, 0.9963], ["N", "2a", 0.3936, 0.6946, 0.4243]], "relaxed_in": "r²SCAN+rVV10", "before_relaxation": {"source": "a measured one from the Crystallography Open Database", "space_group": "P2_1", "cell": {"a": 4.884, "b": 10.783, "c": 12.522, "beta": 93.23}, "sites": [["C", "2a", 0.0196, 0, 0.4105], ["C", "2a", 0.022, 0.7742, 0.3038], ["C", "2a", 0.046, 0.2013, 0.1463], ["C", "2a", 0.0506, 0.3506, 0.2814], ["C", "2a", 0.0727, 0.5966, 0.9998], ["C", "2a", 0.1618, 0.3664, 0.7299], ["C", "2a", 0.1617, 0.4782, 0.6762], ["C", "2a", 0.1641, 0.2452, 0.2419], ["C", "2a", 0.1712, 0.9116, 0.7699], ["C", "2a", 0.1742, 0.7602, 0.9073], ["C", "2a", 0.1995, 0.7987, 0.3909], ["C", "2a", 0.2036, 0.9104, 0.4454], ["C", "2a", 0.2872, 0.8667, 0.8661], ["C", "2a", 0.3589, 0.3443, 0.8249], ["H", "2a", 0.0171, 0.076, 0.4456], ["H", "2a", 0.0254, 0.6983, 0.2686], ["H", "2a", 0.0752, 0.5362, 0.0528], ["H", "2a", 0.1251, 0.3829, 0.3454], ["H", "2a", 0.2287, 0.0451, 0.0999], ["H", "2a", 0.2418, 0.9827, 0.7397], ["H", "2a", 0.2854, 0.5398, 0.6986], ["H", "2a", 0.312, 0.2055, 0.2773], ["H", "2a", 0.3266, 0.9244, 0.5036], ["H", "2a", 0.3709, 0.708, 0.0464], ["H", "2a", 0.435, 0.9065, 0.9015], ["O", "2a", 0.3712, 0.2342, 0.8606], ["O", "2a", 0.3987, 0.6053, 0.3776], ["O", "2a", 0.4556, 0.2229, 0.4942], ["O", "2a", 0.4954, 0.4322, 0.8619], ["N", "2a", 0.1017, 0.0987, 0.0852], ["N", "2a", 0.2419, 0.6915, 0.9989], ["N", "2a", 0.3953, 0.7015, 0.4273]]}}, "values": {"formation_energy_eV_per_atom": -0.18, "energy_above_hull_meV_per_atom": 298, "cohesive_energy_eV_per_atom": 5.16, "band_gap_eV": 2.24, "gap_is_direct": false, "least_direct_gap_eV": 2.38, "density_g_per_cm3": 1.57, "volume_Å3_per_atom": 9.45, "magnetic_order": "none", "covalent_groups_of_non_metals_per_formula_unit": {"C7H4NO4": 1, "C7H7N2": 1}, "dimensions_of_bonding": 0, "is_polar": true, "nearest_neighbours_Å": {"H–N": 1.04, "C–H": 1.08, "O–N": 1.23, "C–O": 1.25, "C–N": 1.32, "C–C": 1.39}, "neighbours": {"C1, C2, C4, C7, C8, C9, C12 and C13": "1 H at 1.08 Å and 2 C at 1.39 to 1.40 Å (C–C–C 117 to 122°)", "C3, C10 and C11": "1 N at 1.38 to 1.46 Å and 2 C at 1.39 to 1.41 Å", "C5": "1 H at 1.08 Å and 2 N at 1.32 and 1.33 Å (N–C–N 111°)", "C6": "3 C (1 at 1.39, 1 at 1.40 and 1 at 1.51 Å)", "C14": "2 O at 1.25 and 1.27 Å (126° apart) and 1 C at 1.51 Å", "H1, H2, H3, H4, H6, H7, H8, H9 and H11": "1 C at 1.08 Å", "H5": "1 N at 1.04 Å, facing 1 O at 1.69 Å (N–H···O 162°)", "H10": "1 N at 1.10 Å, facing 1 O at 1.47 Å (N–H···O 175°)", "O1 and O4": "1 C at 1.25 to 1.27 Å", "O2 and O3": "1 N at 1.23 Å", "N1 and N2": "1 H at 1.04 to 1.10 Å and 2 C at 1.32 to 1.38 Å (C–N–C 108°)", "N3": "2 O at 1.23 Å (124° apart) and 1 C at 1.46 Å"}, "lowest_mixture_of_other_formulas": [{"formula": "C", "share_of_atoms": 0.391}, {"formula": "NH4CH2O2N", "space_group": "Ibam", "share_of_atoms": 0.344, "formation_energy_eV_per_atom": -0.731, "structure_is_from": "the Materials Project"}, {"formula": "(NH4)2CO3·H2O", "space_group": "Pnma", "share_of_atoms": 0.266, "formation_energy_eV_per_atom": -0.855, "structure_is_from": "OQMD"}], "energy_above_that_mixture_meV_per_atom": 298}, "measured": ["The calculation began from the structure of COD 2012219 (Hashizume et al., Acta Crystallographica C, 2001, doi:10.1107/S0108270101009118)."], "notes_on_the_results": {"notes": ["Its volume ends 8% smaller and its cell's c ends 7% shorter than in the measured structure from which it began. The calculation leaves out thermal and zero-point expansion.", "The strongest bonds, judged by their lengths, form separate C₇H₄O₄N and C₇H₇N₂ groups, and the shortest contact between those is H–O at 1.47 Å. Between atoms other than H it is O–N at 2.56 Å.", "Started from a learned potential's guess instead, DFT ends with 22 of the 64 atoms over 0.15 Å from the places that are given, by up to 0.44 Å for H, in a cell that is strained by up to 4%. That is 86 meV higher for all 64 atoms together.", "No moments survive from a start with parallel spins.", "The band gap is indirect, from the zone-boundary point k = (0.5, 0, 0) to the zone-boundary point k = (0, 0, 0.5). The least direct gap lies at the zone-boundary point k = (0.5, 0, 0). Here k is in the reciprocal axes of the conventional cell."]}, "run_times": {"relaxation_and_ground_state": ["The learned potential PET-MAD, first guess at the structure, which DFT may not use (64 atoms): 26 s on 4 vCPUs (Intel Xeon).", "r²SCAN+rVV10 single point, 2 runs (64 atoms, 16 k-points, spin-polarised): 15 to 19 s each on 16 vCPUs (AMD EPYC).", "r²SCAN+rVV10 relaxation, 7 runs (64 atoms): from 10 s (16 k-points, 2 steps) to 53 s (16 k-points, 20 steps) on 16 vCPUs, summing to 3.3 min.", "r²SCAN+rVV10 single point with band energies, 2 runs (64 atoms, 16 k-points): 29 s (bands at 67 k-points) and 30 s (bands at 23 k-points) on 16 vCPUs.", "Together these used 79 vCPU-minutes."]}}